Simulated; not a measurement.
{"formula": "TiPo", "space_group": "P6_3/mmc", "property": "Bader charges", "method": {"name": "r²SCAN, with Bader's analysis of the density", "program": "our DFT code", "known_error": "In our tests on over 100 crystals, our DFT code's and VASP's mean charges of an element differed by 0.01 e in the median, and by about 0.3 e at most, in perchlorates, where our DFT code's match a calculation with all the electrons."}, "notes": ["A Bader charge is not an oxidation state: in a salt it's usually smaller, and in an alloy it also counts how the atoms share the space.", "Our own script averages the atoms' charges, and gives any maximum of the density on a bond between two like atoms of a non-metal or metalloid to those atoms.", "Electrons between the atoms, as in an electride, count as an atom's unless the density has a maximum there.", "The values leave out spin–orbit coupling.", "The remaining notes are on the crystal's structure and ground state.", "A real form can lie above another if it is made at high pressure or temperature. DFT can also misrank two forms, as r²SCAN puts rutile above anatase, and hcp Co above bcc.", "Nearly all the compounds of Po from which the hull is built are copies of like elements' compounds, so a missing competing phase is likelier than usual.", "A non-collinear magnetic order, of which none was calculated, may be lower.", "r²SCAN can give a metal moments that are too large, or that the real one lacks, and can choose the wrong order."], "caution": "The crystal's structure or ground state is in some doubt; see the notes after the results.", "structure": {"cell": {"a": 4.161, "c": 6.986}, "sites": [["Ti", "2a", 0, 0, 0], ["Po", "2c", "1/3", "2/3", 0.25]], "relaxed_in": "r²SCAN", "starting_structure": "a measured one from the Crystallography Open Database"}, "values": {"mean_charges_e": {"Ti": 1.17, "Po": -1.17}, "mean_basin_volumes_Å3": {"Ti": 14.2, "Po": 38.2}}, "ground_state": {"method": "r²SCAN", "program": "our DFT code", "energy_above_hull_meV_per_atom": 142, "magnetic_order": "antiferromagnetic"}, "notes_on_the_results": {"notes": ["The remaining notes are on the crystal's structure and ground state.", "Its volume ends 16% larger and its cell's c ends 6% longer than in the measured structure from which it began, which is beyond the usual error.", "One compound that might be among its lowest competing phases, Ti₁₃Po₂₄ (structure by analogy, space group P-1, with 37 atoms in its primitive cell), went uncalculated, so the energy above the hull may be too low.", "Another structure of this formula, one built by analogy with a form of TiTe, in space group P4/nmm, lies 102 meV per atom below the crystal.", "In its magnetic order, a distortion strains the crystal by up to 1.8% and shifts atoms by up to 0.02 Å, which is averaged out in the structure that is given.", "Spin–orbit coupling takes the ground state's density of states at the Fermi level from 0.69 to 0.49 per eV per atom. So large a change may come from a sharp peak, and is then unreliable."]}, "run_times": {"this_property": ["Our DFT code, r²SCAN single point with Bader charges (8 atoms, 450 k-points, spin-polarised): 27 s on 16 vCPUs (AMD EPYC)."]}}